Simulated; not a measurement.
{"material": "amorphous Al₇₅Ba₂₅ oxide", "family": "silicate glasses and oxynitrides", "design": {"base": "Al", "second": "Ba", "second_percent": 25, "third": null, "third_percent": 0, "fourth": null, "fourth_percent": 0, "nitrogen": 0}, "nominal_atomic_percent": {"Al": 31.58, "Ba": 10.53, "O": 57.89}, "method": "One cell of this glass, which learned potentials quenched from the melt and DFT then relaxed. One cell's values scatter about the glass's. Springs kept the hot anions from pairing. So fast a quench leaves more disorder than a real glass has, and the composition may really crystallise or unmix. VASP then calculated the cells in r²SCAN+rVV10 at one k-point, without spin. A cell counts as relaxed if no force is over 0.15 eV/Å. A learned potential proposes how the ions follow a strain or a field, and directions in which it slides are pinned. That can leave one cell's modulus a fifth too high. The moduli are Voigt's averages, an upper bound. Neighbours are counted within 1.32 times the cation's usual distance to its three nearest anions, and their means are over the cations. The mean bond length averages each kind of bond's median. The formation energy is from the elements' crystals and molecules, whose runs had their own cutoff and k-meshes, with no correction. The electrons' responses are plain r²SCAN's. The spectrum is of independent electrons on a finer mesh, with the empty bands raised by HSE06's shift. Tauc's line is fitted where α is 30,000 to 200,000 per cm, and no gap is given where it ends well below the cells' lowest transitions. The index is at 633 nm, from ε∞ in a finite field, with that spectrum's dispersion.", "check_against_measurements": {"summary": "Against measurements on dense films and bulk glasses of oxides and oxynitrides, this method's mean error, and its root-mean-square error in a change, were: density 1% low and 5% (45 cases); Young's modulus 18% low and 21% (29 cases); index 1% high and 3% (34 cases); dielectric constant κ 3% low and 37% (76 cases); Tauc gap 13% low and 23% (31 cases, and 1 with no value). Over amorphous materials of all sorts, they were 1% high and 2% for 50 bond lengths, and 1% high and 13% for 53 coordination numbers. No formation energy or thermal conductivity was compared.", "properties": {"density": {"bar": "met", "least_change_taken_as_resolved": "12%"}, "Young's modulus": {"bar": "missed, with an error in a change of 21% (23% among films), against a bar of 11% and 64% for predicting no change", "least_change_taken_as_resolved": "26%"}, "refractive index": {"bar": "missed, with an error in a change of 4.1% among films, against a bar of 3.5% and 19% for predicting no change", "least_change_taken_as_resolved": "7%"}, "dielectric constant κ": {"bar": "missed, with an error in a change of 37% (45% among films), against a bar of 15% and 90% for predicting no change", "least_change_taken_as_resolved": "57%"}, "Tauc gap": {"bar": "missed, with an error in a change of 23%, against a bar of 9% and 39% for predicting no change", "least_change_taken_as_resolved": "26%"}, "mean bond length": {"bar": "missed, with an error in a change of 2.7% among films, against a bar of 2% and 22% for predicting no change", "least_change_taken_as_resolved": "4%"}, "mean coordination number": {"bar": "missed, with an error in a change of 13% (15% among films), against a bar of 10% and 69% for predicting no change", "least_change_taken_as_resolved": "17%"}}}, "atoms_in_the_cell": {"Al": 32, "Ba": 11, "O": 59}, "density_g_per_cm3": 3.757, "youngs_modulus_gpa": 81.285, "mean_coordination": 5.186, "mean_bond_length_angstrom": 2.178, "formation_energy_ev_per_atom": -3.224, "bulk_modulus_gpa": 70.325, "shear_modulus_gpa": 31.088, "failures": [], "structure_from_the_learned_potential": {"cubic_cell_side_angstrom": 11.374, "positions_angstrom": {"Al": [[0.029, 1.276, 1.656], [6.017, 1.453, 0.252], [10.221, 7.538, 11.166], [4.93, 4.378, 5.49], [7.832, 5.459, 1.286], [3.628, 2.442, 0.881], [1.692, 4.758, 5.219], [7.155, 6.585, 4.345], [7.334, 5.068, 7.126], [1.789, 8.328, 5.88], [0.651, 9.735, 1.007], [7.99, 0.626, 9.681], [3.039, 5.887, 7.183], [5.935, 10.842, 2.932], [9.404, 3.148, 8.699], [5.672, 7.104, 11.274], [9.064, 0.294, 7.143], [3.837, 9.033, 1.142], [5.838, 9.692, 10.462], [0.789, 10.96, 7.384], [1.346, 3.867, 2.192], [10.248, 4.972, 0.233], [9.52, 9.298, 8.547], [7.164, 9.287, 4.882], [11.258, 2.205, 6.294], [6.567, 10.272, 7.463], [9.069, 2.431, 0.232], [4.85, 7.812, 5.353], [5.077, 1.938, 2.949], [5.632, 7.551, 8.166], [8.617, 7.181, 6.512], [0.098, 0.342, 10.255]], "Ba": [[1.27, 3.522, 9.702], [0.827, 7.179, 2.92], [2.242, 7.576, 10.046], [2.645, 10.979, 3.883], [9.65, 3.552, 3.585], [10.189, 10.481, 4.425], [6.691, 1.735, 5.856], [4.574, 5.328, 2.414], [5.661, 4.111, 9.723], [8.625, 10.164, 0.977], [3.609, 11.365, 8.961]], "O": [[8.244, 5.567, 5.685], [4.297, 7.133, 7.059], [8.377, 7.969, 4.969], [8.185, 4.338, 8.414], [6.088, 8.04, 4.029], [0.221, 10.976, 2.174], [6.649, 8.54, 0.082], [0.708, 1.505, 0.057], [7.509, 10.246, 3.437], [9.582, 8.774, 10.168], [10.779, 8.48, 1.202], [7.11, 6.817, 7.517], [7.901, 10.656, 6.116], [7.577, 5.651, 2.971], [10.012, 3.5, 10.414], [4.17, 7.319, 0.814], [1.675, 6.45, 6.111], [4.384, 1.761, 10.784], [9.665, 1.428, 5.83], [5.25, 0.56, 4.142], [9.639, 1.531, 1.642], [5.308, 2.986, 1.368], [1.788, 9.492, 7.26], [4.632, 9.896, 2.372], [5.908, 4.085, 6.916], [3.262, 4.48, 6.061], [0.377, 3.663, 5.424], [3.449, 1.518, 2.335], [11.303, 6.202, 10.677], [2.714, 5.402, 8.776], [5.711, 0.394, 7.631], [9.71, 7.975, 7.485], [8.114, 10.495, 8.562], [7.483, 2.14, 10.792], [1.078, 0.612, 8.802], [5.461, 5.971, 4.965], [0.582, 8.857, 4.752], [9.091, 6.385, 0.503], [8.757, 3.982, 1.106], [2.126, 8.978, 1.516], [3.27, 8.394, 4.904], [11.297, 4.764, 1.653], [0.902, 0.74, 6.053], [5.205, 3.259, 4.185], [0.64, 2.401, 2.814], [9.638, 0.614, 10.457], [5.208, 6.729, 9.635], [10.43, 10.601, 7.617], [2.548, 3.804, 0.877], [10.902, 2.917, 7.868], [6.585, 11.279, 10.63], [5.784, 9.225, 8.749], [6.318, 0.793, 1.844], [0.667, 10.126, 10.708], [8.483, 1.614, 8.258], [5.942, 9.076, 6.234], [6.347, 5.593, 0.426], [4.13, 9.716, 10.89], [2.022, 4.899, 3.502]]}}, "structure_relaxed_by_dft": {"cubic_cell_side_angstrom": 11.361, "positions_angstrom": {"Al": [[0.032, 1.271, 1.661], [6.007, 1.467, 0.25], [10.199, 7.52, 11.152], [4.929, 4.374, 5.484], [7.824, 5.44, 1.289], [3.615, 2.446, 0.864], [1.693, 4.75, 5.212], [7.158, 6.584, 4.348], [7.336, 5.063, 7.124], [1.787, 8.317, 5.871], [0.641, 9.712, 1.003], [7.973, 0.629, 9.67], [3.04, 5.878, 7.179], [5.922, 10.835, 2.932], [9.396, 3.143, 8.688], [5.67, 7.095, 11.264], [9.052, 0.294, 7.137], [3.827, 9.02, 1.139], [5.827, 9.687, 10.45], [0.787, 10.942, 7.374], [1.341, 3.856, 2.195], [10.236, 4.957, 0.233], [9.51, 9.288, 8.543], [7.154, 9.281, 4.882], [11.244, 2.203, 6.278], [6.555, 10.267, 7.451], [9.07, 2.411, 0.224], [4.844, 7.802, 5.34], [5.068, 1.938, 2.938], [5.628, 7.553, 8.153], [8.628, 7.168, 6.518], [0.096, 0.344, 10.241]], "Ba": [[1.278, 3.518, 9.687], [0.827, 7.161, 2.921], [2.222, 7.565, 10.03], [2.628, 10.973, 3.875], [9.627, 3.549, 3.572], [10.184, 10.487, 4.41], [6.702, 1.734, 5.835], [4.563, 5.333, 2.419], [5.66, 4.113, 9.72], [8.607, 10.143, 0.998], [3.602, 11.346, 8.955]], "O": [[8.255, 5.557, 5.687], [4.293, 7.126, 7.051], [8.367, 7.964, 4.981], [8.184, 4.341, 8.416], [6.088, 8.036, 4.016], [0.215, 10.954, 2.167], [6.637, 8.537, 0.086], [0.711, 1.501, 0.062], [7.498, 10.251, 3.444], [9.548, 8.765, 10.167], [10.756, 8.461, 1.205], [7.108, 6.815, 7.506], [7.885, 10.641, 6.111], [7.605, 5.65, 2.978], [10.008, 3.493, 10.399], [4.162, 7.31, 0.808], [1.677, 6.439, 6.102], [4.376, 1.771, 10.75], [9.648, 1.426, 5.817], [5.23, 0.561, 4.14], [9.632, 1.526, 1.648], [5.301, 2.985, 1.351], [1.784, 9.472, 7.259], [4.625, 9.888, 2.361], [5.909, 4.08, 6.908], [3.263, 4.47, 6.057], [0.373, 3.662, 5.41], [3.442, 1.52, 2.315], [11.295, 6.192, 10.676], [2.727, 5.39, 8.775], [5.701, 0.41, 7.615], [9.729, 7.951, 7.497], [8.106, 10.488, 8.549], [7.475, 2.14, 10.773], [1.076, 0.611, 8.788], [5.464, 5.967, 4.964], [0.573, 8.845, 4.745], [9.067, 6.365, 0.483], [8.744, 3.963, 1.1], [2.116, 8.954, 1.506], [3.264, 8.381, 4.886], [11.276, 4.751, 1.662], [0.89, 0.729, 6.038], [5.206, 3.262, 4.17], [0.648, 2.387, 2.821], [9.627, 0.628, 10.449], [5.22, 6.726, 9.623], [10.416, 10.583, 7.602], [2.543, 3.818, 0.876], [10.891, 2.901, 7.858], [6.572, 11.272, 10.621], [5.777, 9.227, 8.738], [6.305, 0.801, 1.846], [0.657, 10.109, 10.69], [8.469, 1.614, 8.246], [5.93, 9.062, 6.23], [6.329, 5.584, 0.446], [4.12, 9.706, 10.878], [2.029, 4.891, 3.494]]}}, "run_times": ["melt and quench on the learned potential PET-MAD-S 1.6 (with VASP's single points, to correct its pressure), 6 runs (100 to 102 atoms): 6,919 to 9,547 s each on 4 vCPUs (AMD EPYC).", "r²SCAN+rVV10 relaxation in VASP, 6 runs (100 to 102 atoms): 376 to 1,545 s each on 16 vCPUs (AMD EPYC, Intel Xeon).", "r²SCAN response to a field in VASP, 4 runs (100 to 102 atoms): 933 to 1,976 s each on 16 vCPUs (AMD EPYC).", "r²SCAN+rVV10 force constants in VASP, 4 runs (100 to 102 atoms): 624 to 834 s each on 16 vCPUs (AMD EPYC).", "r²SCAN+rVV10 elastic constants in VASP, 6 runs (100 to 102 atoms): 773 to 2,609 s each on 16 vCPUs (AMD EPYC, Intel Xeon).", "HSE06 levels in VASP, 4 runs (100 to 102 atoms): 161 to 258 s each on 16 vCPUs (AMD EPYC, Intel Xeon).", "r²SCAN optical spectrum in VASP, 4 runs (100 to 102 atoms): 402 to 875 s each on 16 vCPUs (AMD EPYC, Intel Xeon)."]}